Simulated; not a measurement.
{"formula": "CsNiTc2O8", "space_group": "P-1", "property": "plasma frequency and Fermi velocity", "method": {"name": "r²SCAN+U (U = 2.4 eV on Ni)", "program": "The DFT code and BoltzTraP2 26.3.1", "known_error": "In our tests on 28 metals, its plasma frequencies missed the measured ones by 13% in the median and were mostly too high, most of all in the magnets Fe and FeSn, at 1.7 and 2.6 times the measured."}, "notes": ["BoltzTraP2 interpolated the bands from 1378 irreducible k-points. The sums over the Fermi surface are at 300 K, without spin–orbit coupling. The plasma frequency is Drude's, unscreened. All electrons are taken to have one mean free path λ, which isn't calculated. Correlations that make electrons heavier are left out.", "These figures depend on the U, and this method can leave a real Mott insulator metallic.", "These are the figures of the magnetic order that is given, and can change much with that order.", "The remaining notes are on the crystal's structure and ground state.", "r²SCAN+U can choose the wrong magnetic order, or give one to a crystal that really has none."], "caution": "The crystal's structure or ground state is in some doubt; see the notes after the results.", "structure": {"cell": {"a": 5.348, "b": 5.366, "c": 8.512, "alpha": 91.2, "beta": 90.32, "gamma": 119.65}, "sites": [["Cs", "1a", 0, 0, 0], ["Ni", "1b", 0, 0, 0.5], ["Tc", "2i", 0.3483, 0.6645, 0.7025], ["O", "2i", 0.0902, 0.7361, 0.6242], ["O", "2i", 0.2978, 0.3328, 0.6357], ["O", "2i", 0.3069, 0.062, 0.3412], ["O", "2i", 0.317, 0.6493, 0.9039]], "relaxed_in": "r²SCAN+U (U = 2.4 eV on Ni)", "starting_structure": "a calculated one from the Alexandria database"}, "values": {"plasma_frequency_eV": 0.5, "rms_fermi_velocity_1e5_m_per_s": 0.74, "resistivity_times_mean_free_path_1e-16_ohm_m2": 155, "lowest_plasma_frequency_eV": 0.22, "highest_plasma_frequency_eV": 0.74, "resistivity_times_mean_free_path_along_best_axis_1e-16_ohm_m2": 74.3, "resistivity_times_mean_free_path_along_worst_axis_1e-16_ohm_m2": 619, "spin_polarisation_of_current_percent": -100}, "ground_state": {"method": "r²SCAN+U", "program": "dft", "energy_above_hull_meV_per_atom": 61, "magnetic_order": "ferromagnetic", "kind_of_order_is_decided_in_this_method": false}, "notes_on_the_results": {"notes": ["The plasma frequency is 0.74 eV at 7° from the normal to the bc plane, 0.39 at 7° from b and 0.22 along c, with a root mean square of 0.50.", "The resistivity times λ is 74.3 × 10⁻¹⁶ Ω m² at 5° from the normal to the bc plane, 232 at 5° from b and 619 along c, with a harmonic mean of 155.", "The mean plasma frequency is 0.00 eV for the majority spin and 0.50 eV for the minority spin, which add in squares. In these sums the two spins have 0.00 and 0.31 states per eV and atom. With one relaxation time, the current's spin polarisation is 100%, in favour of the minority spin.", "The remaining notes are on the crystal's structure and ground state.", "The crystal's relaxation began in space group P-3 with 12 atoms in the primitive cell, and didn't keep that symmetry.", "The magnetic order is undecided, since the lowest states are too close to rank with confidence.", "The ground state's Fermi level lies about 0.2 eV above a gap of about 2.5 eV, with 1 electron between them for every 12 atoms.", "The crystal comes out as a metal with its U, which suits insulators: a U favours moments, and an order of charges or orbitals that would open a gap can be missed."]}, "run_times": {"this_property": ["r²SCAN+U single point with band energies, 6 runs (12 atoms, 405 k-points, spin-polarised): from 30 s (bands at 506 k-points) to 1.8 min (bands at 689 k-points) on 16 vCPUs, summing to 5.2 min.", "BoltzTraP2, band interpolation and Boltzmann transport, 3 runs (12 atoms, 5 bands): from 3 s (190 irreducible k-points) to 8 s (1,378 irreducible k-points) on 4 vCPUs (Intel Xeon), summing to 16 s.", "Together these used 84 vCPU-minutes."]}}